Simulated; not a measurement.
{"formula": "YPt4CuGa2", "space_group": "R-3m", "property": "electric field gradients and quadrupole couplings", "method": {"name": "r²SCAN", "program": "dft", "known_error": "In our tests on 74 crystals, 83 quadrupole couplings of various elements lay typically 10% from the measured ones, and within 25% four times in five, though small ones can be far off."}, "notes": ["Spin–orbit coupling is left out, which can move the gradients at and beside Pt. In our tests it moved some heavy elements' by next to nothing, and Bi's in Bi₂Se₃ by over half."], "caution": "Some of these results are doubtful; see the notes after them.", "structure": {"cell": {"a": 4.243, "c": 25.555}, "sites": [["Y", "3a", 0, 0, 0], ["Pt", "6c", 0, 0, 0.1329], ["Pt", "6c", 0, 0, 0.4021], ["Cu", "3b", 0, 0, 0.5], ["Ga", "6c", 0, 0, 0.2408]], "relaxed_in": "r²SCAN", "starting_structure": "a calculated one from the Alexandria database"}, "values": {"sites": null}, "ground_state": {"method": "r²SCAN", "program": "dft", "energy_above_hull_meV_per_atom": 84, "magnetic_order": "none"}, "notes_on_the_results": {"notes": ["The gradients are for atoms at rest. Vzz is the tensor's principal value of largest size, in 10²¹ V/m², and η its asymmetry. A site's number counts its element's sites in the structure's order. None is given as a value, since a gradient at Pt didn't settle.", "At Pt1, Vzz = +4.09 along c (towards a neighbouring Ga) and η = 0.", "The gradient at Pt2 didn't settle, since its Vzz of about −0.58 changes by 0.17 on a coarser mesh of k-points.", "By Löwdin's projections, Pt1's d orbitals hold 9.11 electrons, and dxy + dx²−y² − (dxz + dyz)/2 − dz² is 0.00, with z along the axis of Vzz. These counts move charge from anions to cations, so they compare only between sites with like neighbours, and to about 0.03 electron. A positive imbalance makes Vzz more positive, but uneven p orbitals, which aren't counted, often outweigh it.", "Vzz at other sites: Y −1.77, Cu −0.83, Ga +7.19.", "At another element's site that isn't called unsure, a coarser mesh of k-points may change the gradient by up to a quarter, or by 0.04 × 10²¹ V/m² where it is small."]}, "run_times": {"this_property": ["r²SCAN single point with electric field gradients (8 atoms, 3,200 k-points, 800 eV cutoff): 68 s on 16 vCPUs (Intel Xeon).", "r²SCAN single point with electric field gradients (8 atoms, 1,350 k-points, 800 eV cutoff): 1.8 min on 4 vCPUs (Intel Xeon).", "r²SCAN single point (8 atoms, 722 k-points): 40 s on 4 vCPUs (Intel Xeon).", "Together these used 28 vCPU-minutes."]}}